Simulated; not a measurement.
{"formula": "BaAg2SnSe2S2", "space_group": "C2", "property": "refractive index and optical absorption", "method": {"name": "r²SCAN+rVV10 by independent particles, moved to HSE06's gap, without excitons, local fields, phonons or spin–orbit coupling", "program": "dft", "known_error": "In our tests on 54 crystals with direct gaps over 1.2 eV, it missed the refractive index measured below the gap by 3% on average, while Abbe numbers were about a quarter too high, and absorption near the edge was often only half the measured."}, "notes": ["The onsets share the error of HSE06's gap. In our tests on 80 compounds of Cu or Ag, HSE06 missed the measured gap by 0.35 eV on average, and was usually too narrow.", "Coordinates of k are in the reciprocal axes of the conventional cell.", "The remaining notes are on the crystal's structure and ground state.", "r²SCAN+rVV10 puts Cu's and Ag's filled d levels too high, so such a compound's gap is typically 0.6 to 1.1 eV too narrow, and can close."], "caution": "Some of these results are doubtful; see the notes after them.", "structure": {"cell": {"a": 10.948, "b": 6.992, "c": 7.302, "beta": 131.35}, "sites": [["Ag", "4c", 0.1836, 0, 0.6673], ["Ba", "2a", 0, 0.9824, 0], ["Sn", "2b", 0, 0.5044, 0.5], ["Se", "4c", 0.17, 0.2899, 0.8713], ["S", "4c", 0.173, 0.6984, 0.4808]], "relaxed_in": "r²SCAN+rVV10", "starting_structure": "a calculated one from the Open Quantum Materials Database"}, "values": {"refractive_index_at_long_wavelengths": 2.56, "electronic_permittivity": 6.54, "refractive_index_at_589_nm": 2.82, "refractive_index_at_589_nm_by_polarisation": {"nearly perpendicular to the bc plane": 2.64, "at 5° from c": 2.88, "along b": 2.92}, "birefringence_at_long_wavelengths": 0.186, "birefringence_at_589_nm": 0.28, "abbe_number": null, "onset_of_direct_absorption_at_1_per_μm_eV": 2.36, "onset_above_band_gap_eV": 1.27, "onset_of_direct_absorption_at_10_per_μm_eV": 2.89, "direct_absorption_at_589_nm_per_μm": 0.42, "efficiency_of_an_ideal_solar_cell_0.5_μm_thick_by_direct_absorption_percent": 8.5}, "ground_state": {"method": "r²SCAN+rVV10", "program": "dft", "energy_above_hull_meV_per_atom": 5, "magnetic_order": "none"}, "notes_on_the_results": {"notes": ["Every transition is moved up by 0.59 eV, which makes the least direct gap 1.50 eV, as in HSE06. The band gap in HSE06 is 1.09 eV, and without phonons nothing is absorbed between the two.", "The transition across r²SCAN+rVV10's least direct gap, at the zone-boundary point k = (1, 0, 0), is weak: its Kane energy 2|p|²/m is 0.08 eV, as a mean over polarisations. The first transition at that point whose mean Kane energy is 1 eV or more lies 1.46 eV higher.", "Direct absorption that is under 1 per μm, but can still matter in a thick piece, begins at the least direct gap of 1.50 eV.", "Some polarisation reaches 1 per μm at 2.17 eV, and at 2.50 eV all of them do, a spread of 0.33 eV. The first polarisation lies along b and the last nearly perpendicular to the bc plane, 90° apart.", "Up to 8 eV, the mean ε₂, smoothed by 0.1 eV, has peaks of 6.9 at 3.8 eV and 8.4 at 6.2 eV.", "Light of 589 nm lies above the direct gap, so the index there is the real part of a complex one, which we haven't tested and which can change fast with the wavelength. The mean index rises by 0.2908 from 656 to 486 nm, for an Abbe number of 6.2, which doesn't count, since the crystal absorbs at or near those wavelengths.", "Sunlight (AM1.5G) offers 44.4 mA/cm² above the band gap of 1.09 eV, of which a film 500 nm thick on a mirror, with no reflection at its front, absorbs 12.1 by direct transitions. With only the radiative loss of a perfect absorber with that gap, a film's efficiency would be 8.5%. With so indirect a gap a real film also absorbs with a phonon's help, as silicon does, and could be far more efficient."]}, "run_times": {"this_property": ["HSE06 single point with band energies (8 atoms, 80 k-points, bands at 1 k-point): 30 s on 16 vCPUs (AMD EPYC).", "r²SCAN+rVV10 single point with independent-particle optics (8 atoms, 180 k-points, 97 bands, k·p interpolation between the k-points): 84 s on 4 vCPUs (AMD EPYC).", "r²SCAN+rVV10 single point with independent-particle optics (8 atoms, 180 k-points, 1 k-point for the optics, 18 empty bands): 47 s on 4 vCPUs (AMD EPYC).", "Together these used 17 vCPU-minutes."]}}